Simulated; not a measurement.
{"series": "Capture at the (+1/0) level of defects on a site of Hf in Hf₀.₅Zr₀.₅O₂ in hafnia's polar orthorhombic form, with Hf and Zr in alternate (001) planes", "what_changes": "the atom that is put in", "about": "These values are gathered from the members' own records, and the series may have further members that aren't given here. A pair of members is compared in the methods that have both. The methods disagree on it if two put it in opposite orders, each by more than any stated margin, and it's otherwise too close to tell if one is within that margin. Signs are counted likewise. A percentage is null where the mean size is within the margin. Agreement between methods doesn't show that they're right.", "quantities": [{"quantity": "the level above the valence band, in eV", "methods_and_checks": ["DFT, in supercells of 120 to 224 sites, with the screened hybrid HSE06, r²SCAN with 1/ε∞ of exact exchange (DD-r²SCAN), the middle-range hybrid HISS and plain r²SCAN. Each has its own band edges and its own curves, along the line between the two charges' minima. A small v is a vacancy. HSE06's levels passed their lab check, missing 55 measured ones, mostly in Si, Ge and GaN, by 0.13 eV on average (10% of the gap), while HISS's and r²SCAN's failed it. HSE06's differences within a host missed by 0.14 eV, nearly their own mean size, its only three in oxides were about 0.4 eV too shallow, and no gate oxide or silicon nitride was checked."], "members": [{"member": "Al_Hf", "note": "Its own record has further notes. It's outside the gap in r²SCAN. The search for starts, in HSE06 or r²SCAN, met a state well under its own lowest Al_Hf(+1), at this charge or another, in which the host had rearranged further or another defect had formed. That state wasn't taken as a start. The search for starts, in HSE06 or r²SCAN, met a state well under its own lowest Al_Hf(0), at this charge or another, in which the host had rearranged further or another defect had formed. That state wasn't taken as a start.", "HSE06": 0.52, "DD-r²SCAN": 0.9}, {"member": "Si_Hf", "note": "Its own record has further notes. In Si_Hf(+1), Si has left its site. In Si_Hf(0), Si has left its site.", "HSE06": 1.04, "DD-r²SCAN": 1.44, "HISS": 1.57, "r²SCAN": 0.37}, {"member": "Sc_Hf", "note": "Its own record has further notes. It's outside the gap in r²SCAN. The search for starts, in HSE06 or r²SCAN, met a state well under its own lowest Sc_Hf(+1), at this charge or another, in which the host had rearranged further or another defect had formed. That state wasn't taken as a start. The search for starts, in HSE06 or r²SCAN, met a state well under its own lowest Sc_Hf(0), at this charge or another, in which the host had rearranged further or another defect had formed. That state wasn't taken as a start.", "HSE06": 0.51, "DD-r²SCAN": 0.91, "HISS": 1.03, "r²SCAN": -0.12}, {"member": "Ti_Hf", "note": "Its own record has further notes. It's outside the gap in r²SCAN. The search for starts, in HSE06 or r²SCAN, met a state well under its own lowest Ti_Hf(+1), at this charge or another, in which the host had rearranged further or another defect had formed. That state wasn't taken as a start.", "HSE06": 0.55, "DD-r²SCAN": 0.93, "r²SCAN": -0.05}, {"member": "Cr_Hf", "HSE06": 1.07, "DD-r²SCAN": 1.2, "HISS": 1.15, "r²SCAN": 0.74}, {"member": "Mn_Hf", "note": "Its own record has further notes.", "HSE06": 0.86, "DD-r²SCAN": 1.28, "HISS": 1.43}, {"member": "Fe_Hf", "note": "Its own record has further notes. The search for starts, in HSE06 or r²SCAN, met a state well under its own lowest Fe_Hf(+1), at this charge or another, in which the host had rearranged further or another defect had formed. That state wasn't taken as a start. The search for starts, in HSE06 or r²SCAN, met a state well under its own lowest Fe_Hf(0), at this charge or another, in which the host had rearranged further or another defect had formed. That state wasn't taken as a start.", "HSE06": 0.66, "DD-r²SCAN": 0.85, "HISS": 0.82, "r²SCAN": 0.5}, {"member": "Cu_Hf", "note": "+1 is never the stable charge. Its own record has further notes. It's outside the gap in r²SCAN. The search for starts, in HSE06 or r²SCAN, met a state well under its own lowest Cu_Hf(+1), at this charge or another, in which the host had rearranged further or another defect had formed. That state wasn't taken as a start. The search for starts, in HSE06 or r²SCAN, met a state well under its own lowest Cu_Hf(0), at this charge or another, in which the host had rearranged further or another defect had formed. That state wasn't taken as a start.", "HSE06": 0.5, "DD-r²SCAN": 0.91, "HISS": 1.05, "r²SCAN": -0.14}, {"member": "Ge_Hf", "note": "Its own record has further notes.", "HSE06": 0.68, "DD-r²SCAN": 1.09, "HISS": 1.19, "r²SCAN": 0.05}, {"member": "Sr_Hf", "note": "Its own record has further notes. The search for starts, in HSE06 or r²SCAN, met a state well under its own lowest Sr_Hf(+1), at this charge or another, in which the host had rearranged further or another defect had formed. That state wasn't taken as a start.", "HSE06": 0.71, "DD-r²SCAN": 1.08, "r²SCAN": 0.05}, {"member": "Y_Hf", "note": "Its own record has further notes. It's outside the gap in r²SCAN. The search for starts, in HSE06 or r²SCAN, met a state well under its own lowest Y_Hf(+1), at this charge or another, in which the host had rearranged further or another defect had formed. That state wasn't taken as a start. The search for starts, in HSE06 or r²SCAN, met a state well under its own lowest Y_Hf(0), at this charge or another, in which the host had rearranged further or another defect had formed. That state wasn't taken as a start.", "HSE06": 0.54, "DD-r²SCAN": 0.89, "HISS": 0.96, "r²SCAN": -0.05}, {"member": "Rh_Hf", "HSE06": 1.11, "DD-r²SCAN": 1.42, "HISS": 1.33, "r²SCAN": 0.65}, {"member": "Ag_Hf", "note": "Its own record has further notes. It's outside the gap in r²SCAN. The search for starts, in HSE06 or r²SCAN, met a state well under its own lowest Ag_Hf(+1), at this charge or another, in which the host had rearranged further or another defect had formed. That state wasn't taken as a start.", "HSE06": 0.6, "DD-r²SCAN": 0.98, "HISS": 1.08}, {"member": "Sb_Hf", "note": "0 is never the stable charge.", "HSE06": 3.59, "DD-r²SCAN": 4.05, "HISS": 4.37, "r²SCAN": 2.77}, {"member": "La_Hf", "note": "Its own record has further notes. The search for starts, in HSE06 or r²SCAN, met a state well under its own lowest La_Hf(+1), at this charge or another, in which the host had rearranged further or another defect had formed. That state wasn't taken as a start. The search for starts, in HSE06 or r²SCAN, met a state well under its own lowest La_Hf(0), at this charge or another, in which the host had rearranged further or another defect had formed. That state wasn't taken as a start.", "DD-r²SCAN": 1.0, "HISS": 1.07, "r²SCAN": 0.05}, {"member": "Ta_Hf", "HSE06": 4.66, "DD-r²SCAN": 4.99, "HISS": 5.17, "r²SCAN": 3.94}, {"member": "W_Hf", "HSE06": 3.45, "DD-r²SCAN": 3.69, "HISS": 3.87, "r²SCAN": 2.77}, {"member": "Pt_Hf", "HSE06": 1.04, "DD-r²SCAN": 1.39, "r²SCAN": 0.48}, {"member": "Au_Hf", "HSE06": 1.34, "HISS": 1.77, "r²SCAN": 0.68}]}, {"quantity": "the mean of the two charges' relaxation energies, in eV", "methods_and_checks": ["DFT, in supercells of 120 to 224 sites, with the screened hybrid HSE06, r²SCAN with 1/ε∞ of exact exchange (DD-r²SCAN), the middle-range hybrid HISS and plain r²SCAN. Each has its own band edges and its own curves, along the line between the two charges' minima. A small v is a vacancy. These missed their lab check: 20 in HSE06, mostly in GaN, were too large by 0.17 eV on average (53% of their mean), as an offset and not a factor, though changes within a host were good to 28%."], "members": [{"member": "Al_Hf", "note": "Its own record has further notes. HSE06's, DD-r²SCAN's and r²SCAN's rest on an extended curve.", "HSE06": 1.29, "DD-r²SCAN": 1.39}, {"member": "Si_Hf", "note": "Its own record has further notes. In Si_Hf(+1), Si has left its site. In Si_Hf(0), Si has left its site. HSE06's, DD-r²SCAN's and r²SCAN's rest on an extended curve.", "HSE06": 1.47, "DD-r²SCAN": 1.53, "HISS": 1.63, "r²SCAN": 1.25}, {"member": "Sc_Hf", "note": "Its own record has further notes. HSE06's, DD-r²SCAN's and r²SCAN's rest on an extended curve.", "HSE06": 1.15, "DD-r²SCAN": 1.26, "HISS": 1.39}, {"member": "Ti_Hf", "note": "Its own record has further notes. HSE06's, DD-r²SCAN's and r²SCAN's rest on an extended curve.", "HSE06": 1.3, "DD-r²SCAN": 1.3, "HISS": 1.42}, {"member": "Cr_Hf", "note": "r²SCAN's rests on an extended curve.", "HSE06": 1.26, "DD-r²SCAN": 1.23, "HISS": 1.31, "r²SCAN": 1.05}, {"member": "Mn_Hf", "note": "Its own record has further notes. r²SCAN's rests on an extended curve.", "HSE06": 1.12, "DD-r²SCAN": 1.2, "HISS": 1.29, "r²SCAN": 0.86}, {"member": "Fe_Hf", "note": "Its own record has further notes. r²SCAN's rests on an extended curve.", "HSE06": 1.12, "DD-r²SCAN": 1.08, "HISS": 1.24}, {"member": "Cu_Hf", "note": "+1 is never the stable charge. Its own record has further notes. HSE06's and r²SCAN's rest on an extended curve.", "HSE06": 0.93, "HISS": 1.14}, {"member": "Ge_Hf", "note": "Its own record has further notes. HSE06's, DD-r²SCAN's and r²SCAN's rest on an extended curve.", "DD-r²SCAN": 1.42, "HISS": 1.55}, {"member": "Sr_Hf", "note": "Its own record has further notes. HSE06's, DD-r²SCAN's and r²SCAN's rest on an extended curve.", "HSE06": 1.32, "DD-r²SCAN": 1.37, "HISS": 1.47}, {"member": "Y_Hf", "note": "Its own record has further notes. HSE06's, DD-r²SCAN's and r²SCAN's rest on an extended curve.", "HSE06": 1.17, "DD-r²SCAN": 1.23, "HISS": 1.35}, {"member": "Rh_Hf", "HSE06": 0.96, "DD-r²SCAN": 0.98, "HISS": 1.07, "r²SCAN": 0.78}, {"member": "Ag_Hf", "note": "Its own record has further notes. HSE06's rests on an extended curve.", "HSE06": 1.11, "DD-r²SCAN": 1.16, "HISS": 1.3}, {"member": "Sb_Hf", "note": "0 is never the stable charge.", "HSE06": 1.5, "DD-r²SCAN": 1.62, "HISS": 1.75, "r²SCAN": 1.31}, {"member": "La_Hf", "note": "Its own record has further notes. HSE06's, DD-r²SCAN's, HISS's and r²SCAN's rest on an extended curve.", "HSE06": 1.24, "DD-r²SCAN": 1.29, "HISS": 1.4}, {"member": "Ta_Hf", "note": "r²SCAN's rests on an extended curve.", "HSE06": 0.89, "DD-r²SCAN": 0.94, "r²SCAN": 0.74}, {"member": "W_Hf", "HSE06": 0.94, "DD-r²SCAN": 0.97, "HISS": 1.03, "r²SCAN": 0.85}, {"member": "Pt_Hf", "note": "r²SCAN's rests on an extended curve.", "HSE06": 0.98, "DD-r²SCAN": 1.03, "HISS": 1.15, "r²SCAN": 0.77}, {"member": "Au_Hf", "HSE06": 1.53, "r²SCAN": 1.2}]}, {"quantity": "the classical barrier to capturing an electron, in eV, where the level is in the gap and the curves give one under 2.5", "methods_and_checks": ["DFT, in supercells of 120 to 224 sites, with the screened hybrid HSE06, r²SCAN with 1/ε∞ of exact exchange (DD-r²SCAN), the middle-range hybrid HISS and plain r²SCAN. Each has its own band edges and its own curves, along the line between the two charges' minima. A small v is a vacancy. These missed their lab check: half of 16 in HSE06 were 0.12 to 2.3 eV where the measured activation energy is under 0.09, so a high one doesn't show that the real capture is slow."], "members": [{"member": "Al_Hf", "note": "Its own record has further notes. HSE06's is over 2.5. In HSE06 the carrier moves to other atoms on the way to the conduction band, and the curves follow it."}, {"member": "Si_Hf", "note": "Its own record has further notes. In Si_Hf(+1), Si has left its site. In Si_Hf(0), Si has left its site."}, {"member": "Sc_Hf", "note": "Its own record has further notes. HSE06's is over 2.5."}, {"member": "Ti_Hf", "note": "Its own record has further notes."}, {"member": "Cr_Hf", "note": "HSE06's rests on an extended curve."}, {"member": "Mn_Hf", "note": "Its own record has further notes. HSE06's is over 2.5."}, {"member": "Fe_Hf", "note": "Its own record has further notes."}, {"member": "Cu_Hf", "note": "+1 is never the stable charge. Its own record has further notes. HSE06's is over 2.5."}, {"member": "Ge_Hf", "note": "Its own record has further notes."}, {"member": "Sr_Hf", "note": "Its own record has further notes."}, {"member": "Y_Hf", "note": "Its own record has further notes. HSE06's rests on an extended curve."}, {"member": "Rh_Hf", "note": "HSE06's is over 2.5."}, {"member": "Ag_Hf", "note": "Its own record has further notes. HSE06's is over 2.5."}, {"member": "Sb_Hf", "note": "0 is never the stable charge. HSE06's, DD-r²SCAN's, HISS's and r²SCAN's rest on an extended curve.", "HSE06": 0.06, "DD-r²SCAN": 0.09, "HISS": 0.03, "r²SCAN": 0.04}, {"member": "La_Hf", "note": "Its own record has further notes. HSE06's rests on an extended curve."}, {"member": "Ta_Hf", "note": "HSE06's, DD-r²SCAN's and r²SCAN's rest on an extended curve.", "HSE06": 0.01, "DD-r²SCAN": 0.05, "HISS": 0.04, "r²SCAN": 0.01}, {"member": "W_Hf"}, {"member": "Pt_Hf", "note": "HSE06's is over 2.5."}, {"member": "Au_Hf", "note": "HSE06's, DD-r²SCAN's, HISS's and r²SCAN's rest on an extended curve."}]}, {"quantity": "the classical barrier to capturing a hole, in eV, where the level is in the gap and the curves give one under 2.5", "methods_and_checks": ["DFT, in supercells of 120 to 224 sites, with the screened hybrid HSE06, r²SCAN with 1/ε∞ of exact exchange (DD-r²SCAN), the middle-range hybrid HISS and plain r²SCAN. Each has its own band edges and its own curves, along the line between the two charges' minima. A small v is a vacancy. These missed their lab check: half of 16 in HSE06 were 0.12 to 2.3 eV where the measured activation energy is under 0.09, so a high one doesn't show that the real capture is slow."], "members": [{"member": "Al_Hf", "note": "Its own record has further notes. HSE06's and DD-r²SCAN's rest on an extended curve.", "DD-r²SCAN": 0.02}, {"member": "Si_Hf", "note": "Its own record has further notes. In Si_Hf(+1), Si has left its site. In Si_Hf(0), Si has left its site. HSE06's, DD-r²SCAN's and r²SCAN's rest on an extended curve.", "HSE06": 0.02, "DD-r²SCAN": 0.0, "HISS": 0.0}, {"member": "Sc_Hf", "note": "Its own record has further notes. HSE06's and DD-r²SCAN's rest on an extended curve.", "HSE06": 0.08, "DD-r²SCAN": 0.02, "HISS": 0.02}, {"member": "Ti_Hf", "note": "Its own record has further notes. HSE06's, DD-r²SCAN's and HISS's rest on an extended curve.", "HSE06": 0.09, "DD-r²SCAN": 0.02, "HISS": 0.03}, {"member": "Cr_Hf", "note": "DD-r²SCAN's and r²SCAN's rest on an extended curve.", "HSE06": 0.0, "DD-r²SCAN": 0.0, "HISS": 0.0, "r²SCAN": 0.02}, {"member": "Mn_Hf", "note": "Its own record has further notes. DD-r²SCAN's, HISS's and r²SCAN's rest on an extended curve.", "HSE06": 0.01, "DD-r²SCAN": 0.0, "HISS": 0.0}, {"member": "Fe_Hf", "note": "Its own record has further notes. r²SCAN's rests on an extended curve.", "HSE06": 0.03, "DD-r²SCAN": 0.0, "HISS": 0.02, "r²SCAN": 0.05}, {"member": "Cu_Hf", "note": "+1 is never the stable charge. Its own record has further notes. HSE06's rests on an extended curve.", "HSE06": 0.05, "DD-r²SCAN": 0.0, "HISS": 0.0}, {"member": "Ge_Hf", "note": "Its own record has further notes. HSE06's, DD-r²SCAN's, HISS's and r²SCAN's rest on an extended curve.", "HSE06": 0.07, "DD-r²SCAN": 0.01, "HISS": 0.03}, {"member": "Sr_Hf", "note": "Its own record has further notes. HSE06's, DD-r²SCAN's and r²SCAN's rest on an extended curve.", "HSE06": 0.05, "DD-r²SCAN": 0.01, "HISS": 0.01}, {"member": "Y_Hf", "note": "Its own record has further notes. HSE06's, DD-r²SCAN's and HISS's rest on an extended curve.", "HSE06": 0.07, "DD-r²SCAN": 0.01, "HISS": 0.03}, {"member": "Rh_Hf", "note": "HSE06's, DD-r²SCAN's and HISS's rest on an extended curve.", "HSE06": 0.01, "DD-r²SCAN": 0.08, "HISS": 0.02, "r²SCAN": 0.0}, {"member": "Ag_Hf", "note": "Its own record has further notes. HSE06's and DD-r²SCAN's rest on an extended curve.", "HSE06": 0.05, "DD-r²SCAN": 0.0, "HISS": 0.01}, {"member": "Sb_Hf", "note": "0 is never the stable charge."}, {"member": "La_Hf", "note": "Its own record has further notes. HSE06's, DD-r²SCAN's, HISS's and r²SCAN's rest on an extended curve.", "HSE06": 0.06, "DD-r²SCAN": 0.01, "HISS": 0.01}, {"member": "Ta_Hf", "note": "HSE06's is over 2.5."}, {"member": "W_Hf", "note": "HSE06's, DD-r²SCAN's, HISS's and r²SCAN's rest on an extended curve."}, {"member": "Pt_Hf", "note": "HSE06's, DD-r²SCAN's, HISS's and r²SCAN's rest on an extended curve.", "HSE06": 0.0, "DD-r²SCAN": 0.06, "HISS": 0.03, "r²SCAN": 0.02}, {"member": "Au_Hf", "HSE06": 0.0, "DD-r²SCAN": 0.01, "HISS": 0.0, "r²SCAN": 0.04}]}]}